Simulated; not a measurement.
{"material": "amorphous Si₈₄Al₁₆ oxide", "family": "silicate glasses and oxynitrides", "design": {"base": "Si", "second": "Al", "second_percent": 16, "third": null, "third_percent": 0, "fourth": null, "fourth_percent": 0, "nitrogen": 0}, "nominal_atomic_percent": {"Al": 5.48, "O": 65.75, "Si": 28.77}, "method": "The learned potential PET-MAD-S 1.6 cooled 6 melts of about 101 atoms (starting temperature 4300 to 4500 K) at 94 to 99 K/ps, with its pressure corrected to DFT's, to 45% of their starting temperature, and then to 300 K in a few ps. r²SCAN+rVV10 then relaxed each glass's atoms and volume at 0 K. Springs kept the hot anions from pairing. So fast a quench leaves more disorder than a real glass has, and the composition may really crystallise or unmix. VASP then calculated the cells in r²SCAN+rVV10 at one k-point, without spin. A cell counts as relaxed if no force is over 0.15 eV/Å. A learned potential proposes how the ions follow a strain or a field, and directions in which it slides are pinned. That can leave one cell's modulus a fifth too high. The moduli are Voigt's averages, an upper bound. Neighbours are counted within 1.32 times the cation's usual distance to its three nearest anions, and their means are over the cations. The mean bond length averages each kind of bond's median. The formation energy is from the elements' crystals and molecules, whose runs had their own cutoff and k-meshes, with no correction. The electrons' responses are plain r²SCAN's. The spectrum is of independent electrons on a finer mesh, with the empty bands raised by HSE06's shift. Tauc's line is fitted where α is 30,000 to 200,000 per cm, and no gap is given where it ends well below the cells' lowest transitions. The index is at 633 nm, from ε∞ in a finite field, with that spectrum's dispersion.", "check_against_measurements": {"summary": "Against measurements on dense films and bulk glasses of oxides and oxynitrides, this method's mean error, and its root-mean-square error in a change, were: density 1% low and 5% (45 cases); Young's modulus 18% low and 21% (29 cases); index 1% high and 3% (34 cases); dielectric constant κ 3% low and 37% (76 cases); Tauc gap 13% low and 23% (31 cases, and 1 with no value). Over amorphous materials of all sorts, they were 1% high and 2% for 50 bond lengths, and 1% high and 13% for 53 coordination numbers. No formation energy or thermal conductivity was compared.", "properties": {"density": {"bar": "met", "least_change_taken_as_resolved": "12%"}, "Young's modulus": {"bar": "missed, with an error in a change of 21% (23% among films), against a bar of 11% and 64% for predicting no change", "least_change_taken_as_resolved": "26%"}, "refractive index": {"bar": "missed, with an error in a change of 4.1% among films, against a bar of 3.5% and 19% for predicting no change", "least_change_taken_as_resolved": "7%"}, "dielectric constant κ": {"bar": "missed, with an error in a change of 37% (45% among films), against a bar of 15% and 90% for predicting no change", "least_change_taken_as_resolved": "45%"}, "Tauc gap": {"bar": "missed, with an error in a change of 23%, against a bar of 9% and 39% for predicting no change", "least_change_taken_as_resolved": "26%"}, "mean bond length": {"bar": "missed, with an error in a change of 2.7% among films, against a bar of 2% and 22% for predicting no change", "least_change_taken_as_resolved": "4%"}, "mean coordination number": {"bar": "missed, with an error in a change of 13% (15% among films), against a bar of 10% and 69% for predicting no change", "least_change_taken_as_resolved": "17%"}}}, "density_g_per_cm3": {"mean": 2.311, "standard_error": 0.027, "cells": 6}, "youngs_modulus_gpa": {"mean": 69.15, "standard_error": 1.997, "cells": 6}, "refractive_index": {"mean": 1.489, "standard_error": 0.004, "cells": 4}, "static_dielectric_constant": {"mean": 4.293, "standard_error": 0.061, "cells": 4}, "tauc_gap_ev": {"mean": 7.084, "standard_error": 0.05, "cells": 4}, "mean_coordination": {"mean": 4.0, "standard_error": 0.011, "cells": 6}, "mean_bond_length_angstrom": {"mean": 1.639, "standard_error": 0.002, "cells": 6}, "formation_energy_ev_per_atom": {"mean": -2.974, "standard_error": 0.005, "cells": 6}, "reuss_lower_bound_on_youngs_modulus_gpa": 56.832, "neighbours": {"Al": {"O": {"number": 4.0, "median_distance_angstrom": 1.741}}, "O": {"Al": {"number": 0.343, "median_distance_angstrom": 1.741}, "Si": {"number": 1.743, "median_distance_angstrom": 1.619}}, "Si": {"O": {"number": 4.0, "median_distance_angstrom": 1.619}}}, "spectrum": {"note": "Near and below the gap it includes the defect states that so fast a quench leaves.", "photon_energy_ev": [6.1, 6.6, 7.1, 7.6, 8.1, 8.6, 9.1, 9.6, 10.1], "epsilon_2": [0.001, 0.005, 0.02, 0.06, 0.143, 0.292, 0.459, 0.678, 0.903]}, "notes_on_the_results": {"remarks": ["HSE06's highest filled and lowest empty levels at Γ, which may be a defect's, lie 6.00, 6.12, 6.07, 6.24 eV apart in the cells. It puts the six levels on each side of the gap 1.14 eV further apart, on average, than r²SCAN does.", "Tauc's line is fitted to the cells' mean r²SCAN spectrum of independent electrons, raised by that much, where α is 30,000 to 200,000 cm⁻¹. α first reaches 10,000 cm⁻¹ at 7.50 eV and 100,000 cm⁻¹ at 9.00 eV.", "The cells' own indices are 1.495, 1.492, 1.488, 1.479, and those cells' mean density is 2.315 g/cm³."]}, "run_times": ["melt and quench on the learned potential PET-MAD-S 1.6 (with VASP's single points, to correct its pressure), 3 runs (97 to 102 atoms): 5,120 to 5,776 s each on 4 vCPUs (AMD EPYC).", "r²SCAN+rVV10 relaxation in VASP, 6 runs (97 to 102 atoms): 259 to 537 s each on 16 vCPUs (AMD EPYC).", "r²SCAN response to a field in VASP, 4 runs (97 to 102 atoms): 745 to 1,587 s each on 16 vCPUs (AMD EPYC, Intel Xeon).", "r²SCAN+rVV10 force constants in VASP, 4 runs (97 to 102 atoms): 397 to 521 s each on 16 vCPUs (AMD EPYC).", "r²SCAN+rVV10 elastic constants in VASP, 6 runs (97 to 102 atoms): 585 to 1,030 s each on 16 vCPUs (AMD EPYC, Intel Xeon).", "HSE06 levels in VASP, 4 runs (97 to 102 atoms): 81 to 176 s each on 16 vCPUs (AMD EPYC, Intel Xeon).", "r²SCAN optical spectrum in VASP, 4 runs (97 to 102 atoms): 371 to 447 s each on 16 vCPUs (AMD EPYC, Intel Xeon).", "melt and quench on the learned potential PET-MAD-S 1.6, 3 runs (102 atoms): 3,906 to 7,763 s each on 4 vCPUs (AMD EPYC, Intel Xeon).", "r²SCAN response to a field in VASP (again, by damped steps, as the Born charges had missed their sum rule), 3 runs (97 to 102 atoms): 1,373 to 1,522 s each on 16 vCPUs (AMD EPYC)."]}